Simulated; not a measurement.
{"formula": "Ca4InAl", "space_group": "C2/c", "property": "optical response and colour of a metal", "method": {"name": "r²SCAN", "program": "dft", "known_error": "In our tests on 21 metals, its reflectance near 633 nm missed the measured one by 4 percentage points in the median, but by 19 to 28 in copper, TiN and AuAl₂, and in an earlier test by 38 in VN."}, "notes": ["The spectrum is that of independent particles, without local fields or spin–orbit coupling. The free electrons' damping isn't calculated, but taken as 0.1 eV. The transitions between bands are smeared by 0.1 eV, and their lifetimes, which would smooth peaks and dips, are left out.", "A reflectance is a flat surface's at normal incidence, and the colour is that of its mirror reflection in daylight. They and ε are means over polarisations. The film is free-standing and has that mean ε, and the sunlight is AM1.5G. The sphere is far smaller than the wavelength, and a value for a range is a mean over photon energy.", "The lowest plasmon is taken as the first energy at which ε₁ rises through zero with an ε₂ under 2, or under 5 if that zero is sharp. The strongest peak of energy loss can lie far higher. Over 8 eV ε₁ often grazes zero, so the plasmon can be many eV wide, and another zero could have counted. Its energy hasn't been tested against measurement."], "caution": "Some of these results are doubtful; see the notes after them.", "structure": {"cell": {"a": 9.538, "b": 14.671, "c": 5.899, "beta": 110.02}, "sites": [["Ca", "8f", 0.1225, 0.1787, 0.0698], ["Ca", "8f", 0.194, 0.4291, 0.3389], ["In", "4e", 0, 0.6343, 0.25], ["Al", "4e", 0, 0.0027, 0.25]], "relaxed_in": "r²SCAN", "starting_structure": "a calculated one from the Alexandria database"}, "values": {"unscreened_plasma_energy_of_free_electrons_eV": 2.49, "least_unscreened_plasma_energy_over_polarisations_eV": 0.7, "polarisation_of_plasmon_and_onset": "in the direction in which the crystal conducts best", "lowest_plasmon_eV": 10.35, "interband_onset_eV": null, "reflectance_percent": {"450 nm": 53, "550 nm": 66, "633 nm": 68, "650 nm": 68}, "permittivity_at_633_nm": {"ε1": -10, "ε2": 12}, "interband_ε2": {"0.5 eV": 45, "0.75 eV": 49, "1 eV": 41, "1.25 eV": 31, "1.5 eV": 24, "2 eV": 11, "3 eV": 5.0, "5 eV": 4.3}, "plasmonic_quality_−ε1/ε2_at_633_nm": 0.89, "colour_CIELAB": {"L*": 84, "a*": -1, "b*": 10, "C*": 10}, "sunlight_absorbed_by_an_opaque_piece_percent": 36, "daylight_through_a_10_nm_film_percent": 42, "width_of_hyperbolic_range_eV": 0.07, "absorption_of_a_small_sphere_in_water_um2_per_um3": {"400 to 700 nm": 36, "700 to 1350 nm": 4.8}, "mean_interband_ε2_from_800_to_2500_nm": 39}, "ground_state": {"method": "r²SCAN", "program": "dft", "energy_above_hull_meV_per_atom": 62, "magnetic_order": "none"}, "notes_on_the_results": {"notes": ["The free electrons' plasma energy is 2.49 eV (4.2 along c, 0.8 perpendicular to the bc plane and 0.7 along b). The plasmon is given for light polarised in the direction in which the crystal conducts best. With the transitions between bands, the lowest plasmon lies at 10.35 eV, where that polarisation's ε₁ rises through zero and ε₂, with the free electrons' part, is 0.27.", "Up to 8 eV, the mean ε₂ of the transitions between bands has local peaks of 51 at 0.7 eV and 4.4 at 4.9 eV. For light polarised in the direction in which the crystal conducts best, the ε₂ of the transitions between bands is already over 1 at 0.3 eV, the lowest energy that is looked at, so no onset is given. A clear window, in which it stays under 1 just above the plasmon, is looked for only where the plasmon lies under 5 eV.", "At 633 nm, by axis, ε is −14 + 9.6i along c, −9.5 + 12i along b and −7.5 + 13i perpendicular to the bc plane. Depending on the polarisation, the reflectance runs from 61 to 76%, a contrast of 15 points.", "Between 0.5 and 5 eV, a small sphere of it in water absorbs with its most prominent peak at 3.30 eV, where its cross-section for each volume is 90 μm² per μm³ and ε is −3.0 + 2.7i for the polarisation that absorbs most. The sphere's plasmon needs ε₁ near −3.5 and a small ε₂.", "From 0.3 eV, the lowest energy that is looked at, to 0.37 eV the crystal is hyperbolic: ε₁ is negative for one polarisation and positive for another, and in both larger in size than ε₂. The loss matters least at 0.30 eV, where ε is −134 + 96i along c and 44 + 12i perpendicular to the bc plane. Its upper end is set by the negative ε₁, and just beyond it ε is −65 + 68i at 5° from c.", "Its free electrons move almost only along one direction. Such a metal often opens a gap by a Peierls distortion, which needs a larger cell or less symmetry than the relaxation allows."]}, "run_times": {"this_property": ["r²SCAN single point with independent-particle optics (12 atoms, 168 k-points, 201 bands, k·p interpolation between the k-points): 96 s on 16 vCPUs (AMD EPYC)."]}}